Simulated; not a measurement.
{"formula": "Cu3ScS3", "space_group": "R-3", "property": "relaxed structure and formation energy", "method": {"name": "r²SCAN", "program": "dft", "known_error": "On compounds other than oxides and halides in our tests, it missed measured formation enthalpies by 0.06 eV per atom and volumes by 1.6% on average. Its competing phases and elements may have used any of our builds. Put on one zero, their energies agreed within 0.13 meV per atom in nine of ten, but about one magnetic run in fifty ended in another state."}, "notes": ["A learned potential took the relaxation's first steps, and DFT finished it. No distortion of lower symmetry was looked for, except any that an order of spins or orbitals brings, so the crystal may be unstable against one.", "The hull is built from a list of measured and predicted phases of these elements, in the same method. Most of those were relaxed by a learned potential and then loosely by DFT, which in a few left the potential's cell as it was.", "In our tests the cohesive energies of 22 transition metals missed by 0.4 eV per atom on average, and a compound carries its elements' errors in proportion.", "The formation energy is relative to fcc Cu, hcp Sc (ferromagnetic in r²SCAN, unlike the real metal; the moments lower that metal by about 40 meV per Sc atom) and orthorhombic S₈.", "Our list of phases has no other structure of this formula, so none was compared.", "The relaxed crystal is itself among the listed phases, one from the Materials Project.", "r²SCAN puts Cu's and Ag's filled d levels too high, so such a compound's gap is typically 0.6 to 1.1 eV too narrow, and can close."], "structure": {"cell": {"a": 6.534, "c": 18.449}, "sites": [["Cu", "18f", 0.0001, 0.335, 0.1239], ["Sc", "6c", 0, 0, 0.3337], ["S", "18f", 0.0014, 0.3388, 0.9204]], "relaxed_in": "r²SCAN", "before_relaxation": {"source": "a calculated one from the Materials Project", "space_group": "R-3", "cell": {"a": 6.536, "c": 18.446}, "sites": [["Cu", "18f", 0.0001, 0.3364, 0.1234], ["Sc", "6c", 0, 0, 0.3335], ["S", "18f", 0.0014, 0.338, 0.9202]]}}, "values": {"formation_energy_eV_per_atom": -0.939, "energy_above_hull_meV_per_atom": 10, "cohesive_energy_eV_per_atom": 4.45, "band_gap_eV": 1.2, "gap_is_direct": false, "least_direct_gap_eV": 1.36, "density_g_per_cm3": 4.85, "volume_Å3_per_atom": 16.24, "magnetic_order": "none", "dimensions_of_bonding": 3, "is_polar": false, "nearest_neighbours_Å": {"Cu–S": 2.29, "Sc–S": 2.61}, "neighbours": {"Cu": "4 S at 2.29 to 2.40 Å, 3 Cu (2 at 2.69 and 1 at 2.70 Å) and 2 Sc at 3.15 and 3.16 Å [CuS₄ tetrahedron]", "Sc": "6 S (3 at 2.61 and 3 at 2.62 Å) and 6 Cu (3 at 3.15 and 3 at 3.16 Å) [ScS₆ octahedron]", "S": "4 Cu at 2.29 to 2.40 Å and 2 Sc at 2.61 and 2.62 Å"}, "shortest_distances_of_other_pairs_Å": {"Sc–Sc": 3.77}, "lowest_mixture_of_other_formulas": [{"formula": "CuScS2", "space_group": "P3m1", "share_of_atoms": 0.571, "formation_energy_eV_per_atom": -1.493, "structure_is_from": "the Materials Project"}, {"formula": "Cu3S2", "space_group": "P-42_1m", "share_of_atoms": 0.357, "formation_energy_eV_per_atom": -0.267, "structure_is_by_analogy": true}, {"formula": "Cu", "share_of_atoms": 0.071}], "energy_above_that_mixture_meV_per_atom": 10}, "measured": ["Measured on Cu3ScS3 (trigonal, P-3): band gap 1.86 eV (thermal gap from conductivity)."], "notes_on_the_results": {"notes": ["Through its 4 S, Cu shares edges with 3 Cu and 2 Sc, and corners with 6 Cu (Cu–S–Cu 108 to 109°) and 4 Sc. Through its 6 S, Sc shares edges with 6 Cu and 3 Sc, and corners with 12 Cu.", "No moments survive from a start with parallel spins.", "The band gap is indirect, from Γ to the zone-boundary point k = (0.5, 0, 0.5). The least direct gap lies at Γ. Here k is in the reciprocal axes of the conventional cell."]}, "run_times": {"relaxation_and_ground_state": ["r²SCAN single point, 2 runs (14 atoms): 11 s (50 k-points, spin-polarised) and 15 s (196 k-points) on 4 vCPUs (AMD EPYC).", "r²SCAN relaxation (14 atoms, 50 k-points, 6 steps): 15 s on 4 vCPUs (AMD EPYC).", "r²SCAN single point with band energies (14 atoms, 50 k-points, bands at 64 k-points): 9 s on 16 vCPUs (AMD EPYC).", "r²SCAN single point with band energies (14 atoms, 50 k-points, bands at 40 k-points): 13 s on 4 vCPUs (AMD EPYC).", "Together these used 6.0 vCPU-minutes."]}}